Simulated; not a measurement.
{"formula": "LaSe2F", "space_group": "Pm", "property": "orbital make-up of the electronic states", "method": {"name": "r²SCAN+rVV10, with Löwdin's projections of the states", "program": "our DFT code", "known_error": "In our tests on 61 crystals, our DFT code and VASP agreed within 0.05 eV on a centre and 1 point on a share nine times in ten, but another choice of orbitals often changes a share by 10 to 60% of itself, and typically moves a centre by 0.1 eV, or by 0.3 for an early metal's d and 0.7 for a metal's p."}, "notes": ["Our DFT code projects the states on free atoms' orbitals, made orthogonal by Löwdin's method, and our own script averages over energy, so counts and shares are approximate.", "A shell's centre is the mean energy of the middle 80% of its filled states, over all its element's atoms, and its marks are the means around their 10% and 90% points. Its count includes its share of the bonds, so a formally empty shell has one too.", "What a shell has below the lowest energy that is counted, as in the 2s bands of N, O and F, is left out, so its count can be short.", "Energies are from the valence-band top, and states are counted down to −12 eV. A shell may have gaps between its marks, so its centre is a mean and needn't be a level. Weight in a distant band can pull a mark far out, and the centre too.", "The shares of the highest filled and the lowest empty state are means over any states that are degenerate with them. Those within 0.3 eV can differ, since a flatter band nearby can outweigh that state.", "The rest of the states lies in shells that aren't named, such as most elements' outer s, or in no orbital, as between the atoms. Most metals' empty p shells aren't projected on, so their neighbours' counts and shares take in part of that weight.", "The d shell of La is wide enough to take in part of the neighbours' states, so its weight in the filled states can be too high.", "The f shell of La is empty in the free atom, so its count is mixed in from other states, and its weight in the filled states depends much on the projection.", "These states are calculated without spin–orbit coupling, which would split Se 4p."], "caution": "The crystal's structure or ground state is in some doubt; see the notes after the results.", "structure": {"cell": {"a": 6.462, "b": 4.273, "c": 7.392, "beta": 100.64}, "sites": [["La", "1a", 0, 0, 0], ["La", "1b", 0.2775, 0.5, 0.6537], ["Se", "1a", 0.352, 0, 0.3645], ["Se", "1a", 0.9955, 0, 0.4082], ["Se", "1b", 0.6612, 0.5, 1.001], ["Se", "1b", 0.7599, 0.5, 0.7047], ["F", "1a", 0.2635, 0, 0.8008], ["F", "1b", 0.1669, 0.5, 0.9832]], "relaxed_in": "r²SCAN+rVV10", "starting_structure": "a calculated one from the Alexandria database"}, "values": {"filled_shells": {"La 5d": {"electrons_per_atom": 1.4, "centre_eV": -3.66, "lower_mark_eV": -8.4, "upper_mark_eV": -1.0}, "La 4f": {"electrons_per_atom": 0.2, "centre_eV": -2.84, "lower_mark_eV": -6.5, "upper_mark_eV": -0.7}, "Se 4p": {"electrons_per_atom": 4.2, "centre_eV": -2.66, "lower_mark_eV": -4.5, "upper_mark_eV": -0.9}, "F 2p": {"electrons_per_atom": 5.4, "centre_eV": -5.96, "lower_mark_eV": -6.8, "upper_mark_eV": -5.0}}, "shares_within_0.3_eV_of_the_valence_band_top_percent": {"Se 4p": 87, "La 5d": 7, "La 4f": 5, "the rest": 1}, "shares_within_0.3_eV_of_the_conduction_band_bottom_percent": {"Se 4p": 84, "La 4f": 2, "La 5d": 2, "the rest": 11}, "shares_of_the_highest_filled_state_percent": {"Se 4p": 88, "La 5d": 6, "La 4f": 6}, "shares_of_the_lowest_empty_state_percent": {"Se 4p": 85, "La 4f": 2, "La 5d": 2, "the rest": 12}}, "ground_state": {"method": "r²SCAN+rVV10", "program": "our DFT code", "energy_above_hull_meV_per_atom": 114, "magnetic_order": "none"}, "notes_on_the_results": {"notes": ["The remaining notes are on the crystal's structure and ground state.", "At its size, the gap in r²SCAN+rVV10 is typically 20 to 40% too narrow, by our tests, and can be under half the real one."]}, "run_times": {"this_property": ["Our DFT code, r²SCAN+rVV10 single point with density of states (8 atoms, 140 k-points, 936-point k-mesh for the density of states): 40 s on 16 vCPUs (AMD EPYC)."]}}